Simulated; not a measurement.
{"material": "amorphous SiO₂/largely crystalline HfO₂ with an oxide layer of 75% Pb and 25% Ta", "family": "dipole layers between amorphous silica and largely crystalline hafnia", "design": {"dopant": "Pb", "codopant": "Ta", "share": 25}, "added_cations_1e14_per_cm2": {"Pb": 5.44, "Ta": 1.81}, "method": "Learned potentials made this structure. NEP89 quenched the two films, and PET-MAD relaxed them, and then, with every mass set to 25 u, melted the middle of the stack at 5000 K, held it at 3200 K for 4.5 ps, cooled it to 1400 K in 9 ps and then to 100 K, and relaxed it. r²SCAN at 500 eV (PAW, Γ point, dipole correction) then relaxed it for up to 12 steps, towards 0.12 eV/Å. Atoms tagged 0 stayed where the potentials put them, and those tagged 2 moved as one body. The undoped stacks' and crystalline oxides' values were calculated beforehand in the DFT code, with the same PAW files. A threshold shift is the vacuum step of a blank, which is the same stack with a layer of HfO₂, less this stack's.", "check_against_measurements": "This method missed its check: for six elements, differences between mean shifts were 0.32 V off, where 0.25 was allowed and predicting no change gives 0.44. That supports a large change's direction, and not its size. The other quantities are unchecked. No measured shift was compared for Pb.", "limits": "There is no silicon channel, gate metal or fixed charge, and the layer was put at the interface by hand. The potentials have no explicit long-range electrostatics. PET-MAD's energies favour large dipoles more than r²SCAN's do, so it probably exaggerates differences between layers. The slab's free faces can set its gap. The melt's height is fixed by an assumed volume for each oxide, which the added thickness mostly repeats.", "note": "This is one small glass. Its step scatters from glass to glass by 0.6 to 1.2 V, depending on the layer, so only the mean of many is a prediction. A state's shares are as the DFT code divides it among the atoms, and another division would give other shares.", "zero_of_the_shifts": "The blank only adds HfO₂ to HfO₂, which should shift nothing, yet its vacuum step lies 0.26 ± 0.05 V from that of the stack with no layer, for an unknown cause. So the zero of these shifts is unsure by about that much, and those from the blank were mostly more negative than the measured ones.", "threshold_shift_of_all_cells_V": {"mean": -0.718, "standard_error": 0.073, "cells": 128, "mean_from_the_stack_with_no_layer": -0.453}, "r2SCAN": {"vacuum_step_hafnia_less_silica_eV": -1.254, "slab_gap_eV": 3.544, "highest_filled_state_shares": {"O": 0.8, "Si": 0.03, "Hf": 0.01, "Pb": 0.16, "Ta": 0.0}, "lowest_empty_state_shares": {"O": 0.42, "Si": 0.03, "Hf": 0.0, "Pb": 0.55, "Ta": 0.0}, "threshold_shift_V": -0.208, "largest_force_left_eV_per_angstrom": 0.083, "dopants": {"Pb": {"effective_coordination_number": 3.53, "oxygen_bond_angstrom": 2.351, "share_of_its_oxygens_on_Si": 0.63, "share_of_its_oxygens_on_Hf": 0.42}, "Ta": {"effective_coordination_number": 4.53, "oxygen_bond_angstrom": 1.911, "share_of_its_oxygens_on_Si": 0.11, "share_of_its_oxygens_on_Hf": 0.78}}, "Si_O_Si_bridges": 42, "oxygens_on_one_Si": 12, "O_O_bonds": 0}, "structure_from_the_learned_potentials": {"cell_angstrom": [10.5, 10.5, 30.0], "elements": "O Si O O O O O O O O O O O Si Si Si O O Si Si O O O O Si Si O Si Si O Si O Si O O O O Si O Si Si O O O Si O O O O O Si O O O O O O O Si O Si O Si O O Si Si Si Si O O O Hf O O Hf Hf O O O O O O O O O O O O Hf O O O Hf O Hf O O O O O O Hf O Hf O O Hf Hf Hf O O Hf O O O Hf Hf O O O O Hf O Hf Hf O Hf O Hf O Hf O O Hf Hf O O O Hf O O O Hf Pb Pb Ta O Pb O Pb O O O O Ta O O Pb O O Pb O", "tags": "0110011100010000110011011111000110010011100000101001011000011110001100111112112222211121222111121121222111221121222211221121212211222112221112121111111111111111111", "positions_angstrom": [[9.02, 7.674, 6.227], [7.316, 10.191, 12.04], [2.146, 6.863, 13.573], [6.569, 7.898, 8.837], [5.704, 0.952, 7.879], [0.407, 6.681, 10.44], [5.593, 3.517, 12.255], [2.432, 1.95, 9.616], [7.184, 9.766, 6.29], [5.627, 4.313, 5.661], [6.888, 3.154, 7.546], [5.636, 5.733, 10.468], [9.786, 10.264, 6.187], [10.114, 6.482, 6.565], [3.222, 9.884, 6.508], [6.782, 3.162, 5.918], [2.04, 10.368, 13.01], [0.363, 9.876, 15.023], [4.653, 4.762, 6.927], [9.652, 3.538, 6.202], [2.904, 6.542, 10.947], [8.911, 0.07, 12.236], [3.261, 10.345, 8.059], [5.758, 2.402, 9.957], [4.843, 4.84, 11.574], [1.768, 6.228, 9.825], [2.263, 10.0, 10.464], [1.792, 0.07, 14.618], [9.175, 4.836, 8.824], [6.327, 1.685, 5.427], [5.993, 0.391, 6.355], [7.138, 10.0, 10.392], [3.142, 10.113, 11.869], [0.166, 2.249, 6.06], [3.303, 5.57, 6.502], [3.76, 8.63, 12.234], [5.41, 5.811, 7.893], [2.508, 6.942, 6.919], [4.197, 0.905, 11.726], [1.416, 2.895, 15.732], [7.785, 8.716, 9.574], [2.224, 7.022, 8.512], [3.272, 8.268, 6.427], [9.987, 6.098, 8.157], [8.67, 9.215, 6.718], [1.891, 0.118, 5.886], [8.44, 7.821, 10.692], [4.352, 3.371, 7.763], [1.46, 1.697, 14.615], [10.084, 5.055, 5.755], [0.534, 0.724, 6.59], [9.64, 4.263, 10.25], [1.067, 7.062, 6.208], [1.174, 3.337, 11.53], [6.681, 9.174, 13.062], [8.748, 9.251, 8.339], [8.274, 3.358, 5.346], [9.363, 3.619, 7.785], [5.638, 2.512, 8.352], [3.662, 3.905, 10.933], [5.418, 2.035, 11.536], [4.471, 5.924, 12.754], [10.218, 4.072, 11.784], [4.597, 10.316, 5.787], [0.81, 0.624, 8.219], [6.348, 6.304, 9.093], [2.258, 3.411, 10.315], [3.292, 7.044, 12.434], [2.168, 0.381, 9.109], [7.698, 5.417, 9.088], [6.697, 1.243, 12.156], [1.809, 4.637, 9.354], [3.611, 7.624, 19.026], [7.306, 7.976, 16.326], [6.93, 8.002, 21.024], [2.046, 0.855, 24.221], [2.03, 10.029, 20.482], [0.196, 9.37, 20.873], [3.795, 7.254, 24.653], [3.795, 10.061, 24.594], [7.294, 10.063, 24.601], [7.297, 2.005, 24.652], [3.796, 4.812, 24.599], [7.226, 2.818, 18.656], [2.457, 9.219, 18.671], [3.962, 3.531, 21.02], [9.036, 4.858, 22.645], [8.94, 6.541, 19.514], [9.044, 7.58, 22.838], [9.045, 0.858, 24.224], [5.544, 10.106, 22.64], [0.761, 3.673, 20.904], [3.647, 6.297, 17.596], [5.836, 9.784, 20.335], [9.612, 7.23, 14.621], [2.046, 6.106, 24.226], [0.967, 2.167, 17.104], [2.293, 4.062, 18.688], [9.034, 10.107, 22.64], [6.993, 4.196, 20.847], [7.293, 4.814, 24.607], [5.544, 4.858, 22.645], [5.547, 0.857, 24.225], [4.747, 3.315, 18.418], [5.764, 2.535, 19.98], [3.824, 8.964, 20.946], [3.795, 2.002, 24.651], [0.296, 3.443, 23.126], [7.539, 7.642, 18.372], [0.636, 5.944, 14.572], [2.043, 4.854, 22.643], [4.799, 0.787, 19.607], [3.797, 8.692, 23.123], [2.046, 2.328, 22.834], [5.546, 7.579, 22.84], [2.043, 10.103, 22.638], [9.339, 8.771, 15.819], [6.006, 6.121, 20.997], [0.293, 10.062, 24.591], [0.296, 7.254, 24.651], [5.421, 8.467, 18.741], [8.144, 10.294, 15.362], [0.296, 8.691, 23.122], [7.765, 9.544, 19.165], [7.296, 3.448, 23.128], [8.916, 0.028, 20.464], [7.297, 7.256, 24.654], [3.796, 3.443, 23.125], [9.698, 1.502, 19.596], [0.679, 2.722, 19.074], [0.297, 2.003, 24.651], [9.044, 6.108, 24.229], [5.548, 2.33, 22.84], [4.053, 6.271, 20.552], [8.01, 4.566, 18.907], [5.546, 6.107, 24.23], [9.046, 2.331, 22.838], [0.294, 4.812, 24.597], [1.982, 1.273, 19.691], [2.44, 4.793, 20.514], [3.012, 10.174, 15.538], [2.045, 7.577, 22.836], [0.801, 6.29, 16.606], [7.295, 8.697, 23.126], [9.314, 1.445, 14.199], [8.854, 1.652, 10.472], [3.987, 4.476, 17.203], [5.431, 4.79, 16.145], [7.214, 5.756, 15.248], [1.515, 6.579, 19.49], [10.185, 8.009, 11.958], [10.274, 5.316, 12.786], [0.447, 4.014, 15.116], [8.191, 5.68, 17.216], [6.424, 5.989, 19.06], [0.023, 6.36, 18.321], [2.905, 3.531, 15.935], [7.093, 0.889, 20.856], [3.278, 0.763, 17.593], [9.215, 2.897, 12.281], [9.651, 8.099, 17.698], [6.049, 9.579, 15.164], [10.057, 4.448, 18.542]]}, "structure_after_r2SCAN": {"cell_angstrom": [10.5, 10.5, 30.0], "elements": "O Si O O O O O O O O O O O Si Si Si O O Si Si O O O O Si Si O Si Si O Si O Si O O O O Si O Si Si O O O Si O O O O O Si O O O O O O O Si O Si O Si O O Si Si Si Si O O O Hf O O Hf Hf O O O O O O O O O O O O Hf O O O Hf O Hf O O O O O O Hf O Hf O O Hf Hf Hf O O Hf O O O Hf Hf O O O O Hf O Hf Hf O Hf O Hf O Hf O O Hf Hf O O O Hf O O O Hf Pb Pb Ta O Pb O Pb O O O O Ta O O Pb O O Pb O", "tags": "0110011100010000110011011111000110010011100000101001011000011110001100111112112222211121222111121121222111221121222211221121212211222112221112121111111111111111111", "positions_angstrom": [[9.02, 7.674, 6.227], [7.484, 10.224, 12.068], [2.297, 6.958, 13.404], [6.569, 7.898, 8.837], [5.704, 0.952, 7.879], [0.534, 6.503, 10.536], [5.67, 3.492, 12.252], [2.432, 1.93, 9.658], [7.184, 9.766, 6.29], [5.627, 4.313, 5.661], [6.888, 3.154, 7.546], [5.677, 5.694, 10.46], [9.786, 10.264, 6.187], [10.114, 6.482, 6.565], [3.222, 9.884, 6.508], [6.782, 3.162, 5.918], [2.269, 10.322, 12.972], [0.871, 10.11, 15.132], [4.653, 4.762, 6.927], [9.652, 3.538, 6.202], [3.079, 6.531, 10.842], [9.081, 0.116, 12.138], [3.261, 10.345, 8.059], [5.829, 2.425, 9.944], [4.911, 4.801, 11.576], [1.876, 6.166, 9.813], [2.311, 9.976, 10.444], [2.296, 0.178, 14.571], [9.175, 4.836, 8.824], [6.327, 1.685, 5.427], [5.993, 0.391, 6.355], [7.193, 9.936, 10.452], [3.304, 10.09, 11.776], [0.166, 2.249, 6.06], [3.303, 5.57, 6.502], [3.985, 8.628, 12.063], [5.41, 5.811, 7.893], [2.508, 6.942, 6.919], [4.331, 0.885, 11.639], [1.986, 3.065, 15.519], [7.813, 8.685, 9.58], [2.224, 7.022, 8.512], [3.272, 8.268, 6.427], [9.987, 6.098, 8.157], [8.67, 9.215, 6.718], [1.891, 0.118, 5.886], [8.554, 7.763, 10.623], [4.352, 3.371, 7.763], [2.165, 1.826, 14.472], [10.084, 5.055, 5.755], [0.534, 0.724, 6.59], [9.664, 4.27, 10.232], [1.067, 7.062, 6.208], [1.194, 3.415, 11.537], [6.913, 9.28, 13.2], [8.748, 9.251, 8.339], [8.274, 3.358, 5.346], [9.363, 3.619, 7.785], [5.638, 2.512, 8.352], [3.702, 3.867, 10.981], [5.529, 2.023, 11.516], [4.583, 5.921, 12.73], [10.231, 4.151, 11.773], [4.597, 10.316, 5.787], [0.81, 0.624, 8.219], [6.348, 6.304, 9.093], [2.3, 3.4, 10.34], [3.482, 7.072, 12.306], [2.168, 0.381, 9.109], [7.698, 5.417, 9.088], [6.835, 1.267, 12.114], [1.933, 4.594, 9.31], [4.158, 7.901, 18.788], [7.767, 8.3, 16.24], [7.474, 8.213, 20.721], [2.619, 1.129, 23.978], [2.584, 10.306, 20.248], [0.751, 9.661, 20.636], [4.368, 7.528, 24.41], [4.368, 10.335, 24.35], [7.867, 10.337, 24.358], [7.87, 2.278, 24.409], [4.368, 5.085, 24.356], [7.723, 3.035, 18.37], [2.999, 9.489, 18.45], [4.522, 3.819, 20.782], [9.608, 5.132, 22.402], [9.428, 6.695, 19.32], [9.617, 7.853, 22.594], [9.617, 1.131, 23.98], [6.117, 10.38, 22.397], [1.318, 3.936, 20.675], [4.173, 6.574, 17.362], [6.38, 10.069, 20.115], [9.976, 7.52, 14.437], [2.618, 6.38, 23.983], [1.563, 2.356, 16.911], [2.813, 4.354, 18.453], [9.607, 10.38, 22.396], [7.53, 4.427, 20.575], [7.866, 5.088, 24.364], [6.117, 5.132, 22.401], [6.119, 1.13, 23.982], [5.239, 3.564, 18.193], [6.303, 2.803, 19.732], [4.382, 9.242, 20.715], [4.368, 2.276, 24.408], [0.869, 3.716, 22.882], [8.052, 7.91, 18.262], [0.864, 6.05, 14.423], [2.616, 5.127, 22.4], [5.349, 1.042, 19.358], [4.37, 8.965, 22.879], [2.619, 2.601, 22.591], [6.118, 7.853, 22.597], [2.616, 10.376, 22.395], [9.798, 9.002, 15.718], [6.539, 6.35, 20.741], [0.866, 10.335, 24.348], [0.869, 7.528, 24.408], [5.956, 8.748, 18.516], [8.666, 10.576, 15.254], [0.869, 8.965, 22.878], [8.307, 9.838, 18.968], [7.868, 3.721, 22.885], [9.469, 0.332, 20.239], [7.87, 7.529, 24.411], [4.369, 3.716, 22.882], [10.219, 1.792, 19.33], [1.23, 2.983, 18.852], [0.87, 2.276, 24.407], [9.617, 6.382, 23.986], [6.121, 2.603, 22.596], [4.588, 6.55, 20.317], [8.507, 4.795, 18.587], [6.119, 6.381, 23.986], [9.618, 2.604, 22.594], [0.867, 5.086, 24.353], [2.545, 1.553, 19.48], [2.989, 5.071, 20.279], [3.569, 10.223, 15.386], [2.618, 7.85, 22.593], [1.191, 6.464, 16.395], [7.868, 8.97, 22.882], [9.868, 1.572, 14.079], [8.836, 1.73, 10.441], [4.496, 4.74, 16.978], [5.963, 5.008, 15.95], [7.602, 6.181, 15.004], [2.032, 6.846, 19.284], [10.351, 8.121, 11.806], [10.247, 5.366, 12.816], [0.913, 4.088, 14.911], [8.692, 5.929, 16.932], [6.912, 6.222, 18.804], [0.526, 6.583, 18.152], [3.415, 3.824, 15.696], [7.64, 1.168, 20.648], [3.829, 1.015, 17.378], [9.221, 2.968, 12.258], [10.148, 8.321, 17.586], [6.506, 9.999, 15.284], [10.556, 4.658, 18.305]]}, "run_times": ["melt and quench of 2 cells with the learned potential PET-MAD, 64 runs (163 atoms): 2,686 to 6,185 s each on 4 vCPUs (AMD EPYC).", "r²SCAN relaxation, 128 runs (163 atoms): 104 to 767 s each on 16 vCPUs (AMD EPYC, Intel Xeon).", "HSE06 single point, 4 runs (163 atoms): 394 to 766 s each on 16 vCPUs (AMD EPYC, Intel Xeon)."]}